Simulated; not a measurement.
{"material": "amorphous C₄₃Si₃₆H₂₁ at 2.476 g/cm³", "family": "covalent amorphous films", "design": {"base": "C", "second": "Si", "second_percent": 36, "third": "H", "third_percent": 21, "fourth": null, "fourth_percent": 0, "packing": 101}, "nominal_atomic_percent": {"C": 43.0, "H": 21.0, "Si": 36.0}, "method": "One cell of this glass, which learned potentials quenched from the melt and DFT then relaxed. One cell's values scatter about the glass's. Springs hindered gas molecules from forming while it was hot, and where there is Si they also hinder any O from bonding to C or H. The density is an input. So fast a quench leaves far more dangling bonds than a real film has, and the composition may really crystallise or unmix. VASP then calculated the cells in r²SCAN+rVV10 at one k-point, without spin. A cell counts as relaxed if no force is over 0.15 eV/Å. A learned potential proposes how the ions follow a strain or a field, and directions in which it slides are pinned. That can leave one cell's modulus a fifth too high. The moduli are Voigt's averages, an upper bound. Neighbours are counted within 0.4 Å of the sum of their covalent radii but not across four-membered rings, and their means are over the atoms other than hydrogen. The mean bond length averages each kind of bond's median, and leaves out bonds to hydrogen. The formation energy is from the elements' crystals and molecules, whose runs had their own cutoff and k-meshes, with no correction. The electrons' responses are plain r²SCAN's. The spectrum is of independent electrons on a finer mesh, with the empty bands raised by HSE06's shift. The index is at 633 nm, from ε∞ in a finite field, with that spectrum's dispersion. A defect's absorption can pull a cell's index below √ε∞.", "check_against_measurements": {"summary": "Against measurements on deposited films, at their measured densities, this method's mean error, and its root-mean-square error in a change, were: Young's modulus 15% high and 31% (9 cases, and 4 with no value); index 31% high and 76% (10 cases, and 7 with no value); dielectric constant κ 4% low and 23% (13 cases, and 1 with no value). Over amorphous materials of all sorts, they were 1% high and 2% for 50 bond lengths, and 1% high and 13% for 53 coordination numbers. The index did no better than predicting no change. No formation energy or thermal conductivity was compared.", "properties": {"Young's modulus": {"bar": "missed, with an error in a change of 31%, against a bar of 22% and 143% for predicting no change", "least_change_taken_as_resolved": "37%"}, "dielectric constant κ": {"bar": "missed, with an error in a change of 23%, against a bar of 15% and 40% for predicting no change", "least_change_taken_as_resolved": "27%"}, "mean bond length": {"bar": "missed, with an error in a change of 2.7% among films, against a bar of 2% and 22% for predicting no change", "least_change_taken_as_resolved": "4%"}, "mean coordination number": {"bar": "missed, with an error in a change of 13% (15% among films), against a bar of 10% and 69% for predicting no change", "least_change_taken_as_resolved": "17%"}}, "failed": {"refractive index": "an error in a change of 76%, against a bar of 3.5% and 18% for predicting no change"}}, "atoms_in_the_cell": {"C": 49, "H": 24, "Si": 41}, "density_g_per_cm3": 2.476, "youngs_modulus_gpa": 214.552, "mean_coordination": 3.956, "mean_bond_length_angstrom": 1.899, "formation_energy_ev_per_atom": 0.096, "pressure_gpa": -4.063, "static_dielectric_constant": 9.687, "refractive_index": 2.427, "bulk_modulus_gpa": 107.912, "shear_modulus_gpa": 91.796, "electronic_dielectric_constant": 6.255, "hse06_gap_between_levels_at_gamma_ev": 1.426, "failures": [], "structure_from_the_learned_potential": {"cubic_cell_side_angstrom": 10.577, "positions_angstrom": {"C": [[1.903, 1.804, 3.73], [6.803, 6.821, 0.078], [7.414, 1.283, 7.523], [6.353, 10.217, 10.074], [8.25, 10.087, 1.975], [4.659, 1.787, 8.906], [9.889, 7.543, 0.746], [9.935, 3.06, 7.792], [3.306, 0.453, 0.922], [4.393, 2.809, 2.977], [7.278, 6.927, 1.648], [1.377, 4.684, 9.49], [0.142, 5.851, 6.053], [2.246, 3.169, 7.03], [6.721, 8.871, 4.123], [9.201, 2.361, 2.877], [9.037, 10.323, 5.389], [1.138, 6.311, 6.991], [4.021, 10.302, 3.816], [6.421, 6.115, 7.125], [6.923, 3.859, 9.056], [1.89, 4.555, 2.094], [5.293, 3.17, 6.251], [4.055, 7.854, 6.007], [3.92, 3.614, 10.533], [9.633, 5.443, 3.271], [2.964, 4.858, 4.67], [1.521, 1.59, 9.373], [9.135, 5.91, 8.387], [4.533, 5.665, 1.973], [9.885, 8.313, 3.573], [8.503, 7.007, 5.582], [6.734, 2.213, 1.028], [6.955, 4.157, 3.187], [6.085, 5.062, 4.235], [10.101, 10.155, 8.395], [5.137, 8.645, 1.604], [8.207, 3.969, 5.683], [2.47, 7.66, 2.558], [9.172, 4.658, 0.598], [0.612, 6.964, 0.126], [7.483, 8.735, 7.84], [3.645, 7.035, 10.075], [4.538, 7.882, 9.023], [6.777, 1.393, 4.208], [2.113, 9.843, 0.514], [8.98, 1.614, 10.284], [3.955, 5.244, 7.808], [0.643, 10.278, 0.948]], "H": [[10.046, 9.107, 8.717], [3.62, 0.954, 6.58], [1.801, 0.939, 8.528], [5.227, 10.087, 7.676], [3.293, 7.324, 5.438], [2.154, 9.907, 9.996], [10.129, 10.247, 5.374], [9.198, 7.828, 10.517], [2.194, 1.53, 4.752], [3.36, 10.275, 4.685], [6.675, 8.775, 7.086], [3.64, 8.805, 6.333], [0.762, 0.542, 1.641], [5.533, 10.414, 5.96], [0.037, 5.106, 2.945], [0.394, 10.185, 7.73], [4.889, 8.045, 5.326], [10.282, 2.293, 2.764], [4.007, 8.784, 8.713], [0.952, 1.295, 3.597], [1.709, 2.587, 6.277], [0.451, 3.815, 4.516], [1.625, 7.245, 6.708], [10.031, 2.309, 6.992]], "Si": [[8.61, 2.889, 1.084], [3.22, 1.836, 10.131], [3.227, 5.16, 9.504], [1.711, 3.687, 3.763], [4.915, 10.118, 0.624], [6.198, 2.535, 2.783], [8.978, 6.195, 1.707], [6.939, 8.673, 2.371], [4.747, 6.874, 7.432], [8.675, 3.929, 3.819], [7.626, 0.58, 0.546], [8.335, 2.47, 8.688], [3.827, 8.742, 2.878], [8.441, 8.679, 4.667], [6.976, 2.364, 5.909], [5.913, 0.535, 8.463], [5.668, 2.957, 10.123], [10.545, 0.635, 9.96], [3.719, 4.036, 1.683], [4.625, 3.973, 4.617], [0.686, 5.022, 0.593], [9.945, 9.064, 1.889], [6.453, 8.408, 9.46], [2.236, 7.86, 0.681], [2.589, 4.926, 6.546], [5.801, 10.366, 4.524], [9.477, 4.613, 6.893], [8.527, 10.334, 7.269], [4.974, 6.913, 0.709], [7.976, 5.31, 9.778], [9.999, 6.733, 4.495], [2.913, 5.966, 2.99], [0.414, 6.193, 8.868], [3.403, 1.193, 2.808], [3.94, 2.268, 7.205], [1.077, 3.15, 8.504], [7.2, 5.615, 5.536], [8.06, 7.05, 7.372], [8.41, 0.722, 3.633], [5.731, 4.476, 7.609], [6.216, 5.691, 2.575]]}}, "structure_relaxed_by_dft": {"cubic_cell_side_angstrom": 10.577, "positions_angstrom": {"C": [[1.9, 1.789, 3.744], [6.803, 6.81, 0.072], [7.406, 1.282, 7.523], [6.36, 10.222, 10.081], [8.253, 10.079, 1.979], [4.671, 1.79, 8.901], [9.89, 7.547, 0.734], [9.936, 3.059, 7.796], [3.323, 0.456, 0.919], [4.388, 2.81, 2.983], [7.273, 6.922, 1.649], [1.372, 4.677, 9.483], [0.121, 5.894, 6.03], [2.244, 3.182, 7.024], [6.749, 8.832, 4.136], [9.206, 2.357, 2.876], [9.037, 10.347, 5.403], [1.127, 6.345, 6.985], [4.039, 10.292, 3.835], [6.422, 6.135, 7.126], [6.922, 3.865, 9.042], [1.872, 4.55, 2.099], [5.286, 3.169, 6.243], [4.039, 7.883, 6.014], [3.905, 3.62, 10.526], [9.624, 5.426, 3.272], [2.952, 4.868, 4.661], [1.527, 1.582, 9.364], [9.135, 5.896, 8.381], [4.51, 5.669, 1.982], [9.911, 8.325, 3.579], [8.536, 6.992, 5.585], [6.733, 2.217, 1.023], [6.944, 4.147, 3.192], [6.081, 5.057, 4.242], [10.107, 10.146, 8.395], [5.137, 8.635, 1.619], [8.198, 3.97, 5.685], [2.439, 7.677, 2.56], [9.172, 4.655, 0.595], [0.612, 6.962, 0.119], [7.492, 8.743, 7.839], [3.642, 7.035, 10.071], [4.532, 7.905, 9.033], [6.775, 1.376, 4.2], [2.132, 9.844, 0.493], [8.988, 1.613, 10.281], [3.948, 5.26, 7.801], [0.657, 10.27, 0.944]], "H": [[10.027, 9.098, 8.73], [3.603, 0.95, 6.602], [1.807, 0.953, 8.5], [5.242, 10.061, 7.684], [3.28, 7.347, 5.439], [2.175, 9.925, 9.972], [10.129, 10.241, 5.384], [9.186, 7.804, 10.499], [2.229, 1.518, 4.76], [3.39, 10.287, 4.718], [6.682, 8.762, 7.083], [3.609, 8.83, 6.353], [0.767, 0.548, 1.63], [5.553, 10.389, 5.989], [0.01, 5.054, 2.928], [0.403, 10.157, 7.725], [4.883, 8.091, 5.34], [10.293, 2.311, 2.77], [3.997, 8.812, 8.717], [0.948, 1.265, 3.634], [1.701, 2.591, 6.275], [0.446, 3.808, 4.562], [1.607, 7.294, 6.713], [10.025, 2.299, 6.996]], "Si": [[8.611, 2.89, 1.083], [3.225, 1.835, 10.121], [3.218, 5.161, 9.505], [1.701, 3.682, 3.775], [4.909, 10.078, 0.61], [6.193, 2.525, 2.785], [8.976, 6.2, 1.713], [6.963, 8.657, 2.372], [4.742, 6.897, 7.434], [8.667, 3.926, 3.822], [7.636, 0.581, 0.553], [8.319, 2.474, 8.682], [3.806, 8.757, 2.872], [8.497, 8.692, 4.674], [6.971, 2.363, 5.896], [5.918, 0.533, 8.458], [5.671, 2.962, 10.117], [10.558, 0.627, 9.956], [3.716, 4.043, 1.684], [4.616, 3.97, 4.613], [0.675, 5.013, 0.586], [9.964, 9.052, 1.897], [6.458, 8.407, 9.469], [2.236, 7.849, 0.672], [2.581, 4.942, 6.531], [5.826, 10.338, 4.545], [9.479, 4.606, 6.885], [8.534, 10.345, 7.27], [4.968, 6.906, 0.713], [7.979, 5.306, 9.778], [10.031, 6.744, 4.449], [2.882, 5.981, 2.985], [0.415, 6.181, 8.849], [3.409, 1.187, 2.821], [3.939, 2.279, 7.204], [1.085, 3.142, 8.498], [7.204, 5.618, 5.528], [8.072, 7.053, 7.379], [8.428, 0.718, 3.629], [5.719, 4.487, 7.599], [6.198, 5.684, 2.588]]}}, "run_times": ["melt and quenches on learned NEPs in LAMMPS, and an anneal on PET-MAD-S 1.6, 6 runs (114 to 116 atoms): 4,704 to 4,871 s each on 4 vCPUs (AMD EPYC).", "r²SCAN+rVV10 relaxation in VASP, 6 runs (114 to 116 atoms): 306 to 558 s each on 16 vCPUs (AMD EPYC).", "r²SCAN response to a field in VASP, with no result, 2 runs: 52 to 77 s each on 16 vCPUs (AMD EPYC, Intel Xeon).", "r²SCAN+rVV10 elastic constants in VASP, 6 runs (114 to 116 atoms): 592 to 1,131 s each on 16 vCPUs (AMD EPYC, Intel Xeon).", "HSE06 levels in VASP, 4 runs (114 to 116 atoms): 85 to 640 s each on 16 vCPUs (AMD EPYC, Intel Xeon).", "r²SCAN optical spectrum in VASP, 4 runs (114 to 116 atoms): 251 to 632 s each on 16 vCPUs (AMD EPYC, Intel Xeon).", "r²SCAN response to a field in VASP, 2 runs (114 atoms): 562 to 631 s each on 16 vCPUs (Intel Xeon).", "r²SCAN+rVV10 force constants in VASP, 2 runs (114 atoms): 346 to 650 s each on 16 vCPUs (AMD EPYC)."]}